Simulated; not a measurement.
{"formula": "C9H13CuIN9S3", "space_group": "P-1", "property": "band gap under pressure", "method": {"name": "r²SCAN+rVV10, from cells of slightly less and more volume with the shape and atoms relaxed, at 0 K", "program": "dft", "known_error": "In our tests of r²SCAN on nine mostly stiff crystals without moments, the gap's dE/d ln V was on average 1.0 eV from the measured one and its dE/dP 7 meV per GPa, though a soft crystal's error per GPa can be many times that."}, "notes": ["Its molecules, chains or layers are only weakly bound to one another, so the modulus, and any slope per GPa, is rough.", "The slopes leave out spin–orbit coupling, which can change them.", "The remaining notes are on the crystal's structure and ground state.", "r²SCAN+rVV10 puts Cu's and Ag's filled d levels too high, so such a compound's gap is typically 0.6 to 1.1 eV too narrow, and can close."], "caution": "Some of these results are doubtful; see the notes after them.", "values": {"gap_slope_with_pressure_meV_per_GPa": 42.4, "gap_slope_with_log_volume_eV": -0.51, "least_direct_gap_slope_with_log_volume_eV": -0.54, "hydrostatic_bulk_modulus_GPa": 12.1}, "structure": {"cell": {"a": 6.923, "b": 10.786, "c": 11.703, "alpha": 104.56, "beta": 92.56, "gamma": 98.91}, "sites": [["Cu", "2i", 0.1921, 0.0377, 0.0226], ["C", "2i", 0.0647, 0.7207, 0.5934], ["C", "2i", 0.1017, 0.8076, 0.7857], ["C", "2i", 0.1061, 0.4139, 0.282], ["C", "2i", 0.2332, 0.0231, 0.2762], ["C", "2i", 0.2577, 0.566, 0.0295], ["C", "2i", 0.2663, 0.0812, 0.4988], ["C", "2i", 0.4003, 0.2132, 0.3614], ["C", "2i", 0.4437, 0.771, 0.1681], ["C", "2i", 0.4749, 0.27, 0.0119], ["N", "2i", 0.0167, 0.6998, 0.6993], ["N", "2i", 0.1727, 0.8345, 0.607], ["N", "2i", 0.1936, 0.8876, 0.7264], ["N", "2i", 0.2913, 0.0804, 0.1925], ["N", "2i", 0.3007, 0.1054, 0.3844], ["N", "2i", 0.3666, 0.1588, 0.9523], ["N", "2i", 0.3961, 0.2008, 0.2467], ["N", "2i", 0.4054, 0.6826, 0.0602], ["N", "2i", 0.4178, 0.1326, 0.8382], ["H", "2i", 0.0112, 0.6529, 0.509], ["H", "2i", 0.0156, 0.4726, 0.2472], ["H", "2i", 0.1124, 0.0815, 0.5142], ["H", "2i", 0.1835, 0.4702, 0.3666], ["H", "2i", 0.1138, 0.5937, 1.0425], ["H", "2i", 0.2862, 0.504, 0.0868], ["H", "2i", 0.2144, 0.382, 0.2218], ["H", "2i", 0.2809, 0.9784, 0.7624], ["H", "2i", 0.265, 0.5161, -0.0632], ["H", "2i", 0.3034, -0.0126, 0.501], ["H", "2i", 0.3551, 0.1591, 0.5668], ["H", "2i", 0.4697, 0.298, 0.4297], ["H", "2i", 0.4751, 0.3139, 0.1059], ["S", "2i", 0.0829, 0.8311, 0.9338], ["S", "2i", 0.0923, 0.8701, 0.2524], ["S", "2i", 0.3119, 0.7621, 0.2896], ["I", "2i", 0.3538, 0.434, 0.6839]], "relaxed_in": "r²SCAN+rVV10", "starting_structure": "a measured one from the Crystallography Open Database"}, "ground_state": {"method": "r²SCAN+rVV10", "program": "dft", "energy_above_hull_meV_per_atom": 229, "band_gap_eV": 1.44, "band_gap_with_spin_orbit_eV": 1.43, "magnetic_order": "none"}, "notes_on_the_results": {"notes": ["With 2% less and more volume (steps of 0.02 in ln V), and the shape and atoms relaxed, the pressure changes by +0.26 and −0.22 GPa, which is a bulk modulus of 12.1 GPa. Each 1% of volume changes a by 0.18%, b by 0.37% and c by 0.49%, and the angles too.", "The r²SCAN+rVV10 gap changes by +11 meV when squeezed and by −10 meV when stretched, so dE/d ln V is −0.51 eV and dE/dP is 42.4 meV per GPa.", "The least direct gap changes by +11 meV when squeezed and by −10 meV when stretched, so its dE/d ln V is −0.54 eV and its dE/dP is 44.9 meV per GPa.", "A slope of under 1 eV in the volume is within the method's error, so even its sign is unsure.", "The remaining notes are on the crystal's structure and ground state.", "Its volume ends 6% smaller than in the measured structure from which it began. The calculation leaves out thermal and zero-point expansion."]}, "run_times": {"this_property": ["r²SCAN+rVV10 relaxation in a fixed cell, 11 runs (72 atoms, 60 k-points): from 27 s (1 step) to 8.9 min (9 steps) on 16 vCPUs, summing to 31 min.", "r²SCAN+rVV10 single point with band energies, 3 runs (72 atoms, 12 k-points, bands at 47 k-points): 20 to 44 s each on 16 vCPUs, summing to 1.7 min.", "Together these used 8.8 vCPU-hours."]}}